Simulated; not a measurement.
{"molecule": "NbCl5(PH3)", "what": "The cross section and rate for the ionisation of pentachloro(phosphine)niobium by electrons, with its polarisability, in the gas", "formula": "H3Cl5NbP", "ligands": {"PH3": "phosphine"}, "about": "Each species is calculated as one molecule in vacuum, in its lowest form found. Molecules are chosen to fill series, and some have never been made.", "series": ["The ions of NbCl5L (L neutral), in the gas"], "method": {"structure": "The lowest form found of the neutral, a singlet, from starts that the learned potential OrbMol-v2 proposed. It was relaxed in ωB97X-D3(BJ), in PySCF.", "cross_section": "The binary-encounter-Bethe (BEB) model of Kim and Rudd (Phys. Rev. A 50, 3954), a formula with no fitted constant, on the binding and kinetic energies of Hartree–Fock orbitals from PySCF 2.15.1. Those are in def2-TZVP. The level with the largest share (95%) of the orbital that ωB97X-D3(BJ)'s ion lacks is moved to ωB97M-V's vertical ionisation energy, as is any that lies above that, and the others keep Hartree–Fock's energies, which are often too deep. The rates depend strongly on those levels, so they're rougher than the peak. It's the total over all the ions that a collision gives, but leaves out excitation followed by autoionisation. Orbitals of like energies are listed together. Atoms beyond Ne have that basis uncontracted, and SBKJC core potentials, after Huo and Kim (Chem. Phys. Lett. 319, 576). Ionisation from those cores is left out.", "on_G₀W₀'s_levels": "The same sum, on ωB97X-D3(BJ)'s orbitals in that basis, with their binding energies from PySCF's G₀W₀ (density-fitted, by analytic continuation), and with no level moved. Each estimates a band of the photoelectron spectrum, without spin–orbit coupling, though beyond about 20 eV a real band often breaks up into satellites. Levels that DFT puts deeper than 40 eV only keep DFT's energies, and are marked so. A level's make-up is Löwdin's, in the free atoms' orbitals.", "dipole_and_polarisability": "ωB97M-V without its VV10 term, in PySCF, with all electrons in x2c-TZVPPall and diffuse functions. The polarisability is the electronic part alone, from the dipole in small static fields."}, "checks_against_measurements": ["On 1 measured peak cross section of a transition metal's compound, BEB on Hartree–Fock's levels is off by 0.30 Å² (2.0%), but that is too few to judge. BEB on G₀W₀'s levels is off by 9.7%.", "The rates, and the cross sections away from the peak, aren't checked.", "On 23 measured first photoelectron bands of transition metals' compounds (mostly closed shells), G₀W₀ is off by a mean of 0.25 eV (2.6%) and at most 0.7 eV, which passes the limit of 5% that was set beforehand. Their deeper levels aren't checked.", "On 16 measured polarisabilities (of hydrides, halides, three metallocenes and OsO4), ωB97M-V is off by a mean of 0.31 Å³ (3.6%), which passes the limit of 6% that was set beforehand, as do its trends. It had no case like this one, so this counts as unchecked."], "vertical_ionisation_energy_eV": {"ωB97M-V": 10.43, "PBE0-D3(BJ)": 10.12, "r²SCAN-D4": 9.92, "B2GP-PLYP-D3(BJ)": 10.29, "CCSD(T)": 10.45}, "Hartree–Fock_orbitals_[binding_eV,kinetic_eV,electrons]": [[11.4, 23.3, 2, "moved to the ionisation energy"], [11.7, 26.2, 2], [12.5, 24.7, 10], [14.0, 24.1, 4], [14.4, 22.3, 6], [15.0, 20.9, 2], [15.7, 27.2, 4], [15.9, 22.3, 2], [16.5, 16.7, 4], [25.2, 10.5, 2], [29.4, 16.1, 8], [30.2, 14.1, 2], [50.9, 45.8, 6], [80.6, 31.4, 2]], "BEB_cross_section_Å²": {"12 eV": 0.256, "15 eV": 2.37, "20 eV": 8.13, "30 eV": 15.8, "50 eV": 21.9, "70 eV": 23.0, "100 eV": 22.1, "200 eV": 17.2, "500 eV": 9.9, "1000 eV": 5.95}, "its_peak": {"eV": 71, "Å²": 23.0}, "BEB_rate_coefficient_for_Maxwellian_electrons_m³_per_s": {"kT = 2 eV": {"value": 3.4e-16, "with_the_methods'_highest_and_lowest_ionisation_energies": [3.4e-16, 3.8e-16]}, "kT = 3 eV": {"value": 3.5e-15, "with_the_methods'_highest_and_lowest_ionisation_energies": [3.5e-15, 3.8e-15]}, "kT = 5 eV": {"value": 2.7e-14, "with_the_methods'_highest_and_lowest_ionisation_energies": [2.7e-14, 2.8e-14]}, "kT = 10 eV": {"value": 1.5e-13, "with_the_methods'_highest_and_lowest_ionisation_energies": [1.5e-13, 1.6e-13]}}, "on_G₀W₀'s_levels": {"G₀W₀_levels_[binding_eV,kinetic_eV,electrons,make-up]": [[10.6, 23.5, 2, "60% Cl 3p, 26% P 3p"], [10.7, 26.5, 2, "100% Cl 3p"], [11.4, 25.0, 10, "99% Cl 3p"], [12.7, 24.3, 4, "96% Cl 3p"], [13.1, 23.1, 6, "70% Cl 3p"], [13.5, 21.8, 2, "73% Cl 3p, 26% Nb 4d"], [14.0, 26.2, 2, "76% Cl 3p"], [14.0, 29.2, 2, "64% Cl 3p, 28% Nb 4d"], [14.3, 22.7, 2, "47% Cl 3p, 24% P 3p"], [15.4, 16.8, 4, "43% P 3p, 42% H 1s"], [22.4, 10.6, 2, "57% P 3s, 36% H 1s"], [24.6, 16.2, 8, "92% Cl 3s"], [25.2, 14.2, 2, "80% Cl 3s"], [45.1, 45.5, 6, "98% Nb 4p", "DFT's"], [70.5, 31.4, 2, "97% Nb 4s", "DFT's"]], "BEB_cross_section_Å²": {"12 eV": 0.677, "15 eV": 4.26, "20 eV": 11.2, "30 eV": 19.9, "50 eV": 26.2, "70 eV": 27.0, "100 eV": 25.7, "200 eV": 19.6, "500 eV": 11.2, "1000 eV": 6.68}, "its_peak": {"eV": 66, "Å²": 27.0}, "BEB_rate_coefficient_for_Maxwellian_electrons_m³_per_s": {"kT = 2 eV": 5.8e-16, "kT = 3 eV": 5.5e-15, "kT = 5 eV": 3.8e-14, "kT = 10 eV": 2e-13}, "agreement": "Its first level, at 10.62 eV, is 2% above ωB97M-V's vertical ionisation energy without its spin–orbit shift. Its peak is 18% above that on Hartree–Fock's levels, and its rate at kT = 3 eV is 54% above theirs."}, "in_ωB97M-V": {"dipole_moment_D": 3.53, "mean_polarisability_Å³": 22.4}, "atoms_in_ωB97X-D3(BJ)_Å": "Nb 0.000 0.000 0.000; Cl 2.016 -0.900 -0.708; Cl -0.893 -2.129 -0.064; Cl -2.163 0.831 -0.040; Cl 0.442 0.212 2.206; Cl 0.749 2.084 -0.720; P -0.444 -0.080 -2.612; H -1.305 0.906 -3.114; H -0.999 -1.237 -3.182; H 0.683 0.105 -3.424", "run_times": ["ωB97X-D3(BJ) relaxations of a neutral species, with its vibrations, and its single points in four functionals and with spin–orbit coupling, and its ions at that structure, its Hartree–Fock orbitals and its dipole in small fields, in PySCF (10 atoms): 1,784 s on 8 vCPUs (AMD EPYC).", "ωB97X-D3(BJ) single points of a neutral and its cation, with the neutral's Hartree–Fock orbitals and G0W0 levels, in PySCF (10 atoms): 205 s on 8 vCPUs (AMD EPYC)."]}